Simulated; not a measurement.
{"formula": "LaY2Al6", "space_group": "P6/mmm", "property": "Bader charges", "method": {"name": "r²SCAN, with Bader's analysis of the density", "program": "our DFT code", "known_error": "In our tests on over 100 crystals, our DFT code's and VASP's mean charges of an element differed by 0.01 e in the median, and by about 0.3 e at most, in perchlorates, where our DFT code's match a calculation with all the electrons."}, "notes": ["A Bader charge is not an oxidation state: in a salt it's usually smaller, and in an alloy it also counts how the atoms share the space.", "Our own script averages the atoms' charges, and gives any maximum of the density on a bond between two like atoms of a non-metal or metalloid to those atoms.", "Electrons between the atoms, as in an electride, count as an atom's unless the density has a maximum there."], "structure": {"cell": {"a": 7.908, "c": 3.68}, "sites": [["La", "1a", 0, 0, 0], ["Y", "2c", "1/3", "2/3", 0], ["Al", "6k", 0.3364, 0, 0.5]], "relaxed_in": "r²SCAN", "starting_structure": "a calculated one from the Alexandria database"}, "values": {"mean_charges_e": {"La": 1.12, "Y": 1.47, "Al": -0.68}, "mean_basin_volumes_Å3": {"La": 23.0, "Y": 17.3, "Al": 23.6}}, "ground_state": {"method": "r²SCAN", "program": "our DFT code", "energy_above_hull_meV_per_atom": 56, "magnetic_order": "none"}, "run_times": {"this_property": ["Our DFT code, r²SCAN single point with Bader charges (9 atoms, 686 k-points): 19 s on 4 vCPUs (AMD EPYC)."]}}